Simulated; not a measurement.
{"defect": "Ga in place of Hf", "place": "5.8 Å into the amorphous HfO₂ from interface 2, amorphous In₃GaZn₂O₈ over amorphous HfO₂", "stack": "amorphous HfO₂ on amorphous In₃GaZn₂O₈", "series": ["Ga on the Hf site of amorphous HfO₂ in a stack of amorphous HfO₂ on amorphous In₃GaZn₂O₈, by its depth at interface 2, amorphous In₃GaZn₂O₈ over amorphous HfO₂"], "model": "The clean cell has 260 atoms and is 11.0 × 11.0 Å in the plane. It repeats 14 Å of amorphous In₃GaZn₂O₈ and 12 Å of amorphous HfO₂, with no vacuum. The periodic stack has 14 Å of amorphous In₃GaZn₂O₈ and 12 Å of amorphous HfO₂, with two abrupt interfaces and no hydrogen. Both glasses were melted and quenched together, with walls to keep their cations from mixing, on the learned potential NEP89, and then annealed on the learned potential PET-MAD, while a restraint kept the layers from polarising along the normal. This one was chosen from 8 that r²SCAN relaxed, by their energies, gaps, built-in fields and odd coordinations. It was quenched as InGaZnO₄, and In then replaced half of the Ga, evenly in depth and on the sites with more neighbours. r²SCAN aged it by keeping whichever of 812 local disturbances lowered it, and relaxed its atoms and its period at a fixed area. The glass rearranged on that replacement, with atoms moving by up to 2.3 Å, so a site may have other neighbours than in the InGaZnO₄ stack. The disorder of so small a cell leaves a built-in field of about 0.4 V/nm in the amorphous In₃GaZn₂O₈, in r²SCAN. It is one model of many possible local structures.", "method": "Plane-wave PAW DFT in our DFT code, with waves that fade out about a cutoff of 510 eV and end at 561, the one k-point (¼, ¼, ¼) and 0.01 eV of Gaussian smearing. The meta-GGA r²SCAN and the screened hybrid HSE06 each relaxed all the atoms, at a fixed lattice. The learned potential PET-MAD, which knows no charge, relaxed 44 starts near this site and proposed 13 forms. Rough neutral single points, and then the relaxed states' orbitals, suggested which charges could be stable with the Fermi level between about -0.2 and 3.9 eV on HSE06's scale below. No charge past ±4 was tried, nor past ±2 in a cell that differs from the clean one only by an O atom or an added H. r²SCAN relaxed the likeliest forms, and some that were built by rule, with the charge +1, 0 or −1. In each charge that it held, it also relaxed any new form among the lowest two that another learned potential found from those forms and 32 or more distortions. That search had two rounds, whose starts and forms are counted together, repeats included. The second had more and other distortions, and handed up to twice as many forms to r²SCAN. HSE06 relaxed the lowest of them and further starts, with the charge +1, 0 or −1. Each charge's lowest state was then solved again, in every functional, with a free spin and a search for lower electronic states. A charge counts only if it stays at the defect. Its periodic images are removed by this study's own solution of Komsa and Pasquarello's model, with a Gaussian charge and a fitted dipole between layers of calculated permittivity, lined up at the far atoms. As a check, HSE06 relaxed each state again in a cell of twice the area, without that search. A layer's band edges are calculated apart, in the same functional on a k-mesh, and lined up by the potential at its inner atoms. They are the bulk material's, and lack a thin layer's confinement, though a monolayer's are those of the lone sheet. A crystal's have r²SCAN's shift from spin–orbit coupling, which nothing else has, and a glass's lie in the tails of its bands. No energy has vibrations or temperature.", "known_errors": "Against 10 measured levels of dangling bonds at Si and SiC under SiO₂, HSE06 was 0.58 eV off on average (28% of the gap). That failed our check, as it did no better between like cases than predicting no change. On Si its +1/0 levels were on average 0.31 eV too low (28%), and its 0/−1 levels 0.13 eV too high (12%). On SiC those of a C adatom over a second-layer C, which may not be the measured centre, were 2.01 eV too high (62%). Against 46 measured levels of main-group defects in bulk crystals, placed in the middle of such stacks' channels, HSE06 gave a value for 43, and was 0.13 eV off on average (7% of the gap). That missed our marks, but beat predicting no change between like cases. Against 24 measured levels of transition metals placed likewise, HSE06 was 0.18 eV off on average (13% of the gap). That passed our check. Against 9 measured levels in insulators, which are less surely assigned, HSE06 gave a value for 7, and was 0.54 eV off on average (8% of the insulator's calculated gap), mostly too low. That missed our marks, but beat predicting no change between like cases. Against 36 measured valence offsets at insulators, HSE06 was 0.73 eV off on average (36% of their size), mostly too low. That missed our marks, but beat predicting no change between like cases. HSE06's isotropic hyperfine couplings were a median of 22% from 9 measured ones. That missed our marks, but beat predicting no change between like cases. A 4×4 k-mesh moved r²SCAN's formation energies of seven defects by up to 0.03 eV (about 1%) in a stack on Si that is 12 Å wide, and a Si vacancy's by 0.18 eV (about 5%) in one of 11 Å. The search for forms had one round unless the method says two, and it can miss a lower one, above all in a glass. After one round, a harder search put some charge over 0.1 eV lower in r²SCAN in 18 of 70 random defects, by 0.55 eV on average (19% of those formation energies) and up to 1.3. After two, a third round did so in 8 of 50 others, by 0.47 eV on average (23% of those formation energies) and up to 1.0. A state with fewer than two unpaired electrons had our DFT code's light search for lower electronic states, and its standard one lowered none of 180 such states. In 139 defects, VASP's r²SCAN levels on the same structures differed by 0.02 eV on average (0.8% of the first layer's HSE06 gap).", "notes": ["In HSE06's charge +1 the stack's own anions have bonded to each other (O67–O184), which takes two holes. A level that makes such a bond may be the stack's own, and the search reaches it beside only some defects.", "The defect may have further levels in its own layer's wider gap, since a charge whose orbital lies in the bands of amorphous In₃GaZn₂O₈ can't be kept on it here.", "In HSE06 the valence band of amorphous HfO₂ reaches into the gap of amorphous In₃GaZn₂O₈, to 0.09 eV, so a level or a Fermi level under that lies in that band.", "In the cell of twice the area, the stack rearranged far from the defect in charge +1, so that gives no check."], "conventions": "Edges, levels and orbitals count from each functional's own valence edge of amorphous In₃GaZn₂O₈, where that layer comes nearest to the defect. A formation energy has the Fermi level there, and exchanges atoms with α-Ga and hcp Hf. A solid element has its r²SCAN structure, a dense k-mesh, and no spin unless it's Cr, Mn, Fe, Co or Ni. A hybrid's energy for a metal is a doubtful zero, as the program often warned there of an unstable state, and its search lowered Co and Ni by 0.1 to 0.3 eV an atom. Atoms keep their numbers in the clean stack. The near atoms' places count from the defect's centre, with z across the layers. Each is at its periodic image nearest that, so a bond may cross the cell's edge. An IAO charge is an atom's charge in our DFT code's intrinsic atomic orbitals. A distortion includes any shift of whole layers against each other, which so small a cell can exaggerate.", "the_site_in_the_clean_stack_in_HSE06": {"atoms": [{"atom": "Hf153", "bonds_angstrom": ["O 1.975", "O 2.026", "O 2.054", "O 2.077", "O 2.190", "O 2.220"], "iao_charge": 1.54}]}, "band_edges_eV": {"HSE06": {"amorphous In₃GaZn₂O₈": {"valence": 0.0, "conduction": 2.26}, "amorphous HfO₂": {"valence": 0.09, "conduction": 5.65}}, "HISS": {"amorphous In₃GaZn₂O₈": {"valence": 0.0, "conduction": 3.19}, "amorphous HfO₂": {"valence": 0.08, "conduction": 6.44}}, "TASK": {"amorphous In₃GaZn₂O₈": {"valence": 0.0, "conduction": 2.07}, "amorphous HfO₂": {"valence": -0.08, "conduction": 5.24}}, "r²SCAN": {"amorphous In₃GaZn₂O₈": {"valence": 0.0, "conduction": 1.18}, "amorphous HfO₂": {"valence": -0.01, "conduction": 4.43}}}, "lowest held charges as the Fermi level rises through the gap of amorphous In₃GaZn₂O₈": {"HSE06": ["+1", "−1"], "HISS": ["+1", "−1"], "TASK": ["+1", "−1"], "r²SCAN": ["+1", "−1"]}, "charge_transition_levels": [{"charges": "+1/0", "eV": {"HSE06": 1.71, "HISS": 2.12, "TASK": 0.63, "r²SCAN": 0.61}, "against amorphous In₃GaZn₂O₈": {"in the gap": ["HSE06", "HISS", "TASK", "r²SCAN"]}, "in_HSE06": {"both_charges_can_be_the_lowest": false, "note": "The two charges differ in their bonds, so the distortion and any relaxation energy include that rebonding, which may have a barrier.", "from the edges of amorphous In₃GaZn₂O₈, eV": {"over_valence": 1.71, "under_conduction": 0.55}, "from the edges of amorphous HfO₂, eV": {"over_valence": 1.62, "under_conduction": 3.94}}}, {"charges": "+1/−1", "eV": {"HSE06": 1.36, "HISS": 1.82, "TASK": 0.35, "r²SCAN": 0.43}, "against amorphous In₃GaZn₂O₈": {"in the gap": ["HSE06", "HISS", "TASK", "r²SCAN"]}, "in_HSE06": {"both_charges_can_be_the_lowest": true, "note": "The two charges differ in their bonds, so the distortion and any relaxation energy include that rebonding, which may have a barrier.", "from the edges of amorphous In₃GaZn₂O₈, eV": {"over_valence": 1.36, "under_conduction": 0.9}, "from the edges of amorphous HfO₂, eV": {"over_valence": 1.27, "under_conduction": 4.29}}}, {"charges": "0/−1", "eV": {"HSE06": 1.01, "HISS": 1.51, "TASK": 0.06, "r²SCAN": 0.25}, "against amorphous In₃GaZn₂O₈": {"in the gap": ["HSE06", "HISS", "TASK", "r²SCAN"]}, "in_HSE06": {"both_charges_can_be_the_lowest": false, "mass_weighted_distortion_angstrom_root_u": 5.6, "from the edges of amorphous In₃GaZn₂O₈, eV": {"over_valence": 1.01, "under_conduction": 1.25}, "from the edges of amorphous HfO₂, eV": {"over_valence": 0.92, "under_conduction": 4.64}, "at the fixed atoms of charge 0": {"vertical_level_eV": 2.42, "relaxation_energy_eV": 1.41}, "eV in a cell of twice the area": 1.05}}], "U = E(q+1) + E(q−1) − 2E(q), in eV, by q": {"0": {"HSE06": -0.7, "HISS": -0.61, "TASK": -0.57, "r²SCAN": -0.36}}, "charge_states": [{"charge": "+1", "formation_energy_eV": {"HSE06": 5.05, "HISS": 4.98, "r²SCAN": 6.1}, "in_HSE06": {"net_spin_moment_mu_B": 0, "atoms": [{"atom": "Ga261", "bonds_angstrom": {"O202": 1.873, "O248": 1.892, "O135": 1.924, "O71": 1.961, "O127": 2.079}, "iao_charge": 1.04}, {"atom": "O67", "bonds_angstrom": {"O184": 1.455, "Hf141": 2.191, "Hf152": 2.228}, "bond_angles_degrees": [66.6, 121.1, 147.7], "iao_charge": -0.46, "iao_charge_in_the_clean_stack": -0.84}, {"atom": "Hf145", "bonds_angstrom": {"O225": 2.033, "O258": 2.038, "O219": 2.071, "O204": 2.106, "O224": 2.11, "O184": 2.128}, "iao_charge": 1.56, "iao_charge_in_the_clean_stack": 1.57}, {"atom": "Hf166", "bonds_angstrom": {"O92": 1.902, "O202": 2.04, "O126": 2.049, "O219": 2.106, "O247": 2.128}, "iao_charge": 1.55, "iao_charge_in_the_clean_stack": 1.55}, {"atom": "O184", "bonds_angstrom": {"O67": 1.455, "Hf141": 2.094, "Hf145": 2.128}, "bond_angles_degrees": [73.8, 106.9, 173.9], "iao_charge": -0.41, "iao_charge_in_the_clean_stack": -0.79}], "new_bonds_angstrom": {"O67–O184": 1.45, "O71–Ga261": 1.96, "O127–Ga261": 2.08, "O135–Ga261": 1.92, "O202–Ga261": 1.87, "O248–Ga261": 1.89}, "broken_bonds_angstrom": {"O67–Hf145": 2.91, "Hf166–O184": 3.07}, "largest_move_of_a_host_atom_angstrom": {"within 5 Å": 1.14, "beyond": 0.35}, "included_correction_for_periodic_images_eV": -0.07, "near_atoms_angstrom": {"Ga261": [0.03, 0.07, 0.03], "O202": [-0.39, -1.75, 0.25], "O248": [-0.95, 0.77, -1.43], "O135": [-1.12, 1.03, 1.24], "O71": [1.73, 0.5, 0.9], "O127": [1.36, -0.6, -1.43], "Hf163": [0.67, -2.72, -1.33], "O88": [-0.75, -1.84, -2.52], "Hf165": [3.16, -0.68, -0.3], "O120": [0.69, 3.04, -0.91], "Hf164": [-2.26, -0.42, -2.51], "O223": [2.29, -2.53, 0.08], "O126": [-2.92, -1.22, 1.41], "O184": [-0.86, -0.98, 3.21], "Hf154": [2.39, 2.58, 0.25], "Hf142": [-1.02, 3.03, 1.63], "Hf166": [-1.84, -2.93, 1.05], "Hf141": [-2.42, 0.33, 2.72], "O224": [1.55, -0.61, 3.93], "O67": [-0.98, -0.05, 4.32], "O219": [-0.46, -3.68, 2.45], "Hf145": [0.56, -2.46, 3.78], "O92": [-2.36, -3.93, -0.48], "O258": [2.19, -3.3, 2.91], "Hf152": [0.83, 0.64, 5.44], "O247": [-3.07, -4.1, 2.33], "O204": [-1.13, -3.12, 4.86], "O225": [1.39, -3.52, 5.31]}}, "higher_forms_without_the_electronic_search": {"r²SCAN": [{"eV_higher": 0.48, "net_spin_moment_mu_B": 0, "new_bonds_angstrom": {"O71–Ga261": 1.94, "O107–Hf145": 2.64, "O127–Ga261": 1.95, "O135–O184": 1.5, "Hf142–O184": 2.24, "O184–Ga261": 1.99, "O202–Ga261": 1.86, "O248–Ga261": 1.87}, "broken_bonds_angstrom": {"Ga10–O107": 2.72, "Hf145–O184": 4.23, "Hf158–O219": 3.09, "Hf166–O184": 3.92}}, {"eV_higher": 0.63, "net_spin_moment_mu_B": 0, "new_bonds_angstrom": {"O71–Ga261": 1.93, "O127–Ga261": 2.01, "O135–Ga261": 1.9, "O184–O202": 1.49, "O202–Ga261": 1.96, "O248–Ga261": 1.87}}]}}, {"charge": "0", "formation_energy_eV": {"HSE06": 6.76, "HISS": 7.1, "r²SCAN": 6.71}, "in_HSE06": {"net_spin_moment_mu_B": 1, "atoms": [{"atom": "Ga261", "bonds_angstrom": {"O202": 1.867, "O135": 1.896, "O248": 1.916, "O71": 1.944, "O127": 2.133}, "iao_charge": 1.05}, {"atom": "O88", "bonds_angstrom": {"Hf178": 2.187, "Hf163": 2.21, "Hf164": 2.273}, "bond_angles_degrees": [93.9, 125.2, 140.9], "iao_charge": -0.43, "iao_charge_in_the_clean_stack": -0.76}, {"atom": "O67", "bonds_angstrom": {"Hf152": 1.987, "Hf141": 2.115, "Zn53": 2.291}, "bond_angles_degrees": [89.7, 132.7, 136.7], "iao_charge": -0.87, "iao_charge_in_the_clean_stack": -0.84}, {"atom": "Hf145", "bonds_angstrom": {"O184": 1.984, "O204": 2.067, "O258": 2.077, "O224": 2.123, "O225": 2.137, "O219": 2.155}, "iao_charge": 1.56, "iao_charge_in_the_clean_stack": 1.57}], "new_bonds_angstrom": {"O71–Ga261": 1.94, "O127–Ga261": 2.13, "O135–Ga261": 1.9, "O202–Ga261": 1.87, "O248–Ga261": 1.92}, "broken_bonds_angstrom": {"O67–Hf145": 2.93}, "largest_move_of_a_host_atom_angstrom": {"within 5 Å": 0.55, "beyond": 0.22}, "hirshfeld_spins": {"O88": 0.79}, "hyperfine_couplings_MHz": [{"atom": "O88", "isotope": "O-17", "isotropic": -50.0, "principal_values": [-309.0, 79.1, 79.8]}, {"atom": "O127", "isotope": "O-17", "isotropic": -11.7, "principal_values": [-29.3, -2.9, -2.8]}, {"atom": "O221", "isotope": "O-17", "isotropic": -3.9, "principal_values": [-17.2, 2.6, 2.8]}, {"atom": "O137", "isotope": "O-17", "isotropic": -4.5, "principal_values": [-16.6, 1.5, 1.5]}], "localised_orbitals": [{"eV": 2.13, "spin": "down", "filling": 0.0, "share_on_the_near_atoms": 0.82, "largest_shares": {"O88": 0.73}}], "included_correction_for_periodic_images_eV": -0.03, "near_atoms_angstrom": {"Ga261": [0.0, 0.0, 0.0], "O202": [-0.44, -1.82, -0.03], "O135": [-1.1, 0.96, 1.21], "O248": [-0.92, 0.77, -1.49], "O71": [1.69, 0.49, 0.82], "O127": [1.36, -0.64, -1.51], "O184": [-0.77, -1.44, 2.49], "Hf163": [0.81, -2.77, -1.35], "O88": [-0.67, -1.75, -2.64], "Hf165": [3.16, -0.68, -0.28], "O120": [0.69, 3.07, -0.96], "O223": [2.29, -2.53, 0.1], "Hf164": [-2.38, -0.26, -2.53], "Hf154": [2.35, 2.56, 0.25], "O126": [-2.98, -1.25, 1.39], "Hf142": [-1.07, 2.91, 1.71], "Hf141": [-2.1, 0.04, 2.86], "O224": [1.5, -0.61, 3.93], "Hf145": [0.45, -2.44, 3.68], "O219": [-0.36, -3.98, 2.42], "O67": [-1.04, -0.13, 4.69], "O258": [2.19, -3.29, 2.92], "Hf178": [0.07, -2.68, -4.48], "Hf152": [0.65, 0.56, 5.45], "O204": [-1.19, -3.14, 4.73], "Zn53": [-2.46, -1.81, 5.34], "O225": [1.35, -3.46, 5.33]}}, "change of HSE06's formation energy in a cell of twice the area, eV": 0.04, "higher_forms_without_the_electronic_search": {"r²SCAN": [{"eV_higher": 0.03, "net_spin_moment_mu_B": 1, "new_bonds_angstrom": {"O71–Ga261": 1.95, "O127–Ga261": 2.09, "O135–Ga261": 1.91, "O202–Ga261": 1.87, "O248–Ga261": 1.9}, "broken_bonds_angstrom": {"O67–Hf145": 3.0}}]}}, {"charge": "−1", "formation_energy_eV": {"HSE06": 7.77, "HISS": 8.61, "r²SCAN": 6.97}, "in_HSE06": {"net_spin_moment_mu_B": 0, "atoms": [{"atom": "Ga261", "bonds_angstrom": {"O202": 1.862, "O248": 1.897, "O135": 1.902, "O71": 1.944, "O127": 2.124}, "iao_charge": 1.05}, {"atom": "O67", "bonds_angstrom": {"Hf152": 1.981, "Hf141": 2.125, "Zn53": 2.291}, "bond_angles_degrees": [89.2, 132.3, 136.7], "iao_charge": -0.87, "iao_charge_in_the_clean_stack": -0.84}, {"atom": "Hf145", "bonds_angstrom": {"O184": 1.98, "O258": 2.072, "O204": 2.075, "O224": 2.124, "O225": 2.129, "O219": 2.143}, "iao_charge": 1.55, "iao_charge_in_the_clean_stack": 1.57}], "new_bonds_angstrom": {"O71–Ga261": 1.94, "O127–Ga261": 2.12, "O135–Ga261": 1.9, "O202–Ga261": 1.86, "O248–Ga261": 1.9}, "broken_bonds_angstrom": {"O67–Hf145": 2.99}, "largest_move_of_a_host_atom_angstrom": {"within 5 Å": 0.59, "beyond": 0.25}, "included_correction_for_periodic_images_eV": 0.06, "near_atoms_angstrom": {"Ga261": [0.03, 0.04, 0.02], "O202": [-0.44, -1.77, 0.02], "O248": [-0.92, 0.78, -1.45], "O135": [-1.08, 0.97, 1.24], "O71": [1.72, 0.51, 0.85], "O127": [1.4, -0.6, -1.48], "O184": [-0.8, -1.42, 2.54], "Hf163": [0.69, -2.73, -1.39], "Hf165": [3.17, -0.69, -0.29], "O88": [-0.71, -1.82, -2.62], "O120": [0.71, 3.05, -0.94], "O223": [2.27, -2.53, 0.08], "Hf164": [-2.23, -0.42, -2.53], "Hf154": [2.38, 2.57, 0.24], "O126": [-2.98, -1.22, 1.4], "Hf142": [-1.06, 2.93, 1.7], "Hf141": [-2.11, 0.07, 2.87], "O224": [1.49, -0.6, 3.93], "Hf145": [0.46, -2.44, 3.68], "O219": [-0.36, -3.97, 2.43], "O67": [-1.06, -0.08, 4.71], "O258": [2.19, -3.28, 2.91], "Hf152": [0.66, 0.58, 5.44], "O204": [-1.17, -3.13, 4.76], "Zn53": [-2.45, -1.79, 5.33], "O225": [1.36, -3.44, 5.33]}}, "change of HSE06's formation energy in a cell of twice the area, eV": 0.08}], "to_add_to_HSE06's_formation_energies_eV": {"with Hf from amorphous HfO₂ that is in equilibrium with the element O": -10.39}, "agreement_of_the_functionals": {"formation_energies_of_one_sign": "3 of 3"}, "run_times": ["r²SCAN relaxation in our DFT code, 15 runs (260 atoms): 135 to 2,074 s each on 16 vCPUs (AMD EPYC, Intel Xeon, Intel Xeon 6975P-C).", "search of the defect's forms with the learned potential PET-MAD, 2 runs (260 atoms): 267 to 339 s each on 16 vCPUs (AMD EPYC).", "r²SCAN single point with a search for lower states in our DFT code, 2 runs (260 atoms): 209 to 264 s each on 32 vCPUs (AMD EPYC).", "r²SCAN rough single points on the proposed forms in our DFT code, 3 runs (260 atoms): 112 to 443 s each on 16 vCPUs (AMD EPYC, AMD EPYC 9755, Intel Xeon).", "relaxations with a learned potential, and not DFT, 5 runs (260 atoms): 6 to 11 s each on one shared H100.", "r²SCAN single point with a search for lower states in our DFT code, 2 runs (260 atoms): 19 to 20 s each on one H100.", "HSE06 relaxation in our DFT code (260 atoms): 35 s on one H200.", "HSE06 single point with a search for lower states in our DFT code (260 atoms): 1,199 s on 32 vCPUs (AMD EPYC).", "HSE06 relaxation in our DFT code, 7 runs (260 to 520 atoms): 23 to 145 s each on one H100.", "HSE06 single point with a search for lower states in our DFT code, 4 runs (260 atoms): 62 to 79 s each on one H100.", "HISS single point with a search for lower states in our DFT code, 3 runs (260 atoms): 81 to 102 s each on one H100.", "HISS single point with a search for lower states in our DFT code (260 atoms): 1,479 s on 32 vCPUs (AMD EPYC).", "TASK single point with a search for lower states in our DFT code, 3 runs (260 atoms): 19 to 21 s each on one H100.", "TASK single point with a search for lower states in our DFT code (260 atoms): 177 s on 32 vCPUs (AMD EPYC).", "r²SCAN relaxation in our DFT code (260 atoms): 20 s on one H100."]}